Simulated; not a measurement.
{"formula": "Ca4GeSe5", "space_group": "I4", "property": "band gap", "method": {"name": "HSE06, without phonons or spin–orbit coupling, but for the values that name the coupling", "program": "dft", "known_error": "In our tests on 150 semiconductors to which it gave 1 to 4 eV, HSE06 missed the measured gap by 0.3 eV on average, and was up to about 1 eV too narrow in ionic ones."}, "notes": ["Coordinates of k are in the reciprocal axes of the conventional cell."], "values": {"band_gap_eV": 2.79, "gap_type": "indirect", "valence_top_at": "zone-boundary point k = (0.5, 0.5, 0.5)", "conduction_bottom_at": "zone-boundary point k = (0.5, 0.5, 0)", "least_direct_gap_eV": 2.97, "least_direct_gap_at": "zone-boundary point k = (0.5, 0.5, 0.5)", "band_gap_with_spin_orbit_eV": 2.78}, "structure": {"cell": {"a": 9.286, "c": 5.893}, "sites": [["Ca", "8c", 0.1008, 0.3004, 0], ["Ge", "2a", 0, 0, 0.4677], ["Se", "2a", 0, 0, 0.035], ["Se", "8c", 0.0987, 0.2963, 0.4988]], "relaxed_in": "r²SCAN+rVV10", "starting_structure": "a calculated one from the Alexandria database"}, "ground_state": {"method": "r²SCAN+rVV10", "program": "dft", "energy_above_hull_meV_per_atom": 36, "band_gap_eV": 2.38, "magnetic_order": "none"}, "notes_on_the_results": {"notes": ["The gap with spin–orbit coupling is HSE06's, less the 0.01 eV that the coupling takes from the gap in r²SCAN on this structure."]}, "run_times": {"this_property": ["HSE06 single point with band energies (10 atoms, 45 k-points, bands at 7 k-points): 24 s on 16 vCPUs (AMD EPYC).", "r²SCAN single point, 2 runs (10 atoms): 11 s (45 k-points) and 20 s (160 k-points) on 4 vCPUs (AMD EPYC).", "r²SCAN single point with band energies, 2 runs (10 atoms, 45 k-points): 14 s (bands at 13 k-points) and 25 s (bands at 42 k-points) on 4 vCPUs (AMD EPYC).", "r²SCAN+SOC single point with band energies (10 atoms, 45 k-points, with a search for the band edges over many further k-points): 50 s on 16 vCPUs (AMD EPYC).", "Together these used 24 vCPU-minutes.", "Of these, the runs added for a study of the band edges with spin–orbit coupling (methods run: r²SCAN, r²SCAN+SOC) used 18 vCPU-minutes.", "A calculation may also rest on runs that weren't added for it."]}}